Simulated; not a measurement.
{"formula": "BaSr2Pd", "space_group": "Cmcm", "property": "orbital make-up of the electronic states", "method": {"name": "r²SCAN+rVV10, with Löwdin's projections of the states", "program": "our DFT code", "known_error": "In our tests on 61 crystals, our DFT code and VASP agreed within 0.05 eV on a centre and 1 point on a share nine times in ten, but another choice of orbitals often changes a share by 10 to 60% of itself, and typically moves a centre by 0.1 eV, or by 0.3 for an early metal's d and 0.7 for a metal's p."}, "notes": ["Our DFT code projects the states on free atoms' orbitals, made orthogonal by Löwdin's method, and our own script averages over energy, so counts and shares are approximate.", "A shell's centre is the mean energy of the middle 80% of its filled states, over all its element's atoms, and its marks are the means around their 10% and 90% points. Its count includes its share of the bonds, so a formally empty shell has one too.", "Energies are from the Fermi level, and states are counted down to −12 eV, or −17 for Ba 5p. A shell may have gaps between its marks, so its centre is a mean and needn't be a level. Weight in a distant band can pull a mark far out, and the centre too.", "Densities of states are of both spins, and are converged to about 5%, except beside narrow peaks and in dips. Those at the Fermi level are averaged over about 0.1 eV, so beside a steep edge they take in its tail.", "The rest of the states lies in shells that aren't named, such as most elements' outer s, or in no orbital, as between the atoms. Most metals' empty p shells aren't projected on, so their neighbours' counts and shares take in part of that weight.", "The empty d shells of Ba and Sr are projected on for the shares, and not for the counts.", "The d shells of Ba and Sr are wide enough to take in part of the neighbours' states, so their weight at the Fermi level can be too high.", "These states are calculated without spin–orbit coupling, which would split Ba 5p."], "values": {"filled_shells": {"Ba 5p": {"electrons_per_atom": 6.0, "centre_eV": -14.28, "lower_mark_eV": -14.4, "upper_mark_eV": -14.2}, "Pd 4d": {"electrons_per_atom": 9.7, "centre_eV": -2.83, "lower_mark_eV": -3.0, "upper_mark_eV": -2.7}}, "states_at_the_fermi_level_per_eV_per_atom": 0.5, "mean_states_per_eV_per_atom_in_ranges_from_the_fermi_level": {"−1.5 to 0 eV": 0.59, "−0.3 to 0 eV": 0.58, "0 to 0.3 eV": 0.64, "0 to 1.5 eV": 1.29}, "shares_at_the_fermi_level_percent": {"Sr 4d": 43, "Ba 5d": 33, "Pd 4d": 3, "the rest": 22}, "states_at_the_fermi_level_per_eV_per_atom_of_its_element": {"Ba 5d": 0.66, "Sr 4d": 0.43, "Pd 4d": 0.053}}, "structure": {"cell": {"a": 4.322, "b": 14.316, "c": 10.543}, "sites": [["Ba", "4c", 0, 0.0867, 0.25], ["Sr", "8f", 0, 0.3501, 0.0729], ["Pd", "4c", 0, 0.7458, 0.25]], "relaxed_in": "r²SCAN+rVV10", "starting_structure": "a calculated one from the Alexandria database"}, "ground_state": {"method": "r²SCAN+rVV10", "program": "our DFT code", "energy_above_hull_meV_per_atom": 22, "magnetic_order": "none"}, "notes_on_the_results": {"notes": ["Within 1.5 eV of the Fermi level the density of states, per eV and atom and averaged over about 0.1 eV, is highest (1.73) at +0.60 eV. Within 1.5 eV of the Fermi level it is lowest (0.29) at the lower end of that range."]}, "run_times": {"this_property": ["Our DFT code, r²SCAN+rVV10 single point with density of states, 2 runs (8 atoms, 324 k-points, 1,792-point k-mesh for the density of states): 38 to 49 s each on 16 vCPUs (AMD EPYC).", "Of these, the runs added for the analysis of the shells (methods run: r²SCAN+rVV10) used 10 vCPU-minutes.", "Of these, the runs added for the analysis of the Fermi level (methods run: r²SCAN+rVV10) used 13 vCPU-minutes.", "A calculation may also rest on runs that weren't added for it."]}}